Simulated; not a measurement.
{"formula": "PbSnTe2", "space_group": "P4/mmm", "property": "Bader charges", "method": {"name": "r²SCAN+rVV10, with Bader's analysis of the density", "program": "our DFT code", "known_error": "In our tests on over 100 crystals, our DFT code's and VASP's mean charges of an element differed by 0.01 e in the median, and by about 0.3 e at most, in perchlorates, where our DFT code's match a calculation with all the electrons."}, "notes": ["A Bader charge is not an oxidation state: in a salt it's usually smaller, and in an alloy it also counts how the atoms share the space.", "Our own script averages the atoms' charges, and gives any maximum of the density on a bond between two like atoms of a non-metal or metalloid to those atoms.", "The values leave out spin–orbit coupling.", "The remaining notes are on the crystal's structure and ground state.", "Without spin–orbit coupling, the gap in r²SCAN+rVV10 of a compound of Pb, Bi or Po can be far wider than the real one, as it is in PbTe and Bi₂Te₃.", "With spin–orbit coupling a gap in r²SCAN+rVV10 is usually too narrow, so it needn't be nearer the real one than the gap without."], "structure": {"cell": {"a": 4.537, "c": 6.414}, "sites": [["Pb", "1a", 0, 0, 0], ["Sn", "1d", 0.5, 0.5, 0.5], ["Te", "1b", 0, 0, 0.5], ["Te", "1c", 0.5, 0.5, 0]], "relaxed_in": "r²SCAN+rVV10", "starting_structure": "an ordered model of a disordered alloy, made by putting other elements into a structure from the Materials Project or the Crystallography Open Database and relaxing it with the learned potential PET-OMat"}, "values": {"mean_charges_e": {"Pb": 0.75, "Sn": 0.7, "Te": -0.72}, "mean_basin_volumes_Å3": {"Pb": 27.0, "Sn": 26.7, "Te": 39.2}}, "ground_state": {"method": "r²SCAN+rVV10", "program": "our DFT code", "energy_above_hull_meV_per_atom": 8, "magnetic_order": "none"}, "run_times": {"this_property": ["Our DFT code, r²SCAN+rVV10 single point with Bader charges (4 atoms, 256 k-points): 6 s on 4 vCPUs (AMD EPYC)."]}}